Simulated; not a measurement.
{"reaction": "[WO(O₂)(OH)₂(H₂O)₂] + H₂O₂ ⇌ [WO(O₂)₂(H₂O)₂] + 2 H₂O", "what": "Exchange of hydroxide, oxide or water for H₂O₂, to give W(VI) with 2 × peroxide, at a net charge of 0", "ligand": {"name": "peroxide", "as_a_neutral_molecule": "H₂O₂", "SMILES_without_its_movable_protons,_and_with_its_donors_numbered": "[O-:1][O-:2]"}, "about": "An equilibrium in water at 25 °C and infinite dilution, of the sort that decides what wet etches, cleans and polishes dissolve and keep in solution. A complex here has one central atom, and is given in its lowest form found, with whatever number of bound waters that has. Ions and ligands are crossed to fill series, so many of these species would really precipitate, polymerise or react further, or form too slowly to be seen, and none of that is considered.", "series": ["Exchange of hydroxide, oxide or water for H₂O₂, to give M(VI) with 2 × peroxide, at a net charge of 0", "Exchange of hydroxide, oxide or water for L, with a charge of 0, to give W(VI) with 2 × L, at a net charge of 0", "Exchange of hydroxide, oxide or water for H₂O₂, to give W(VI) with n × peroxide, at a net charge of 0", "Exchange of hydroxide, oxide or water for H₂O₂, to give W(VI) with 2 × peroxide, at a net charge of q"], "method": {"solvent": "There are two models of the water, both inside a continuum. The fuller one gives each solute 12 explicit outer waters, beyond any that are bound to its centre. The other has no outer waters. The continuum has no hydrogen bonds, and hydrates small or highly charged ions too weakly, so without outer waters a reaction that neutralises charge is often too favourable by many powers of ten.", "structures": "The learned potential OrbMol-v2, with a cheap continuum and corrections from DFT, searched the number of bound waters, the donors, the protons' places, the shape and the conformation. The lowest forms were then relaxed in B3LYP-D4 by PySCF, in C-PCM water with SMD's radii, with def2-SVP on H to F, def2-TZVP on heavier atoms (less the main groups' f functions), and diffuse functions on N, chalcogens and halogens. They were ranked by their free energy in ωB97M-V, the main method, less 8 kJ/mol for each bound water, which is our estimate of its gain from outer waters. The lowest was given outer waters, as were any close second and any likely form with one or two more bound waters, which may last only among outer ones. The lowest of those was then taken, by that method and the potential's vibrations, or by DFT's own where those were in doubt. It's used in every method. The model with no outer waters uses the form from which that cluster was begun, which needn't be its own lowest. Except under its clusters, a species is described below as it is with no outer waters.", "outer_waters": "The learned potential searched about 250 arrangements of the outer waters on that form, and B3LYP-D4 relaxed the whole of the likeliest cluster in which the solute keeps its protons and ligands. Its vibrations are from one-sided differences of DFT's forces, less the potential's estimate of their anharmonic error. A solute X has the chemical potential of X(H₂O)₁₂, less that of (H₂O)₁₂ at a twelfth of the liquid's concentration. One minimum so stands for the liquid's many arrangements. Bound waters may come off as it relaxes, which leaves more than 12 outer ones, and those further ones are subtracted at water's own chemical potential. The solute's conformation isn't searched again among the waters, so it may keep an inner hydrogen bond that they would really open. A free ligand, or an ion with only water's ligands, usually has the mean of two or three independent searches. Any CCSD(T) value with outer waters is ωB97M-V's, plus what CCSD(T) changes in the reaction without them, in which each proton is for this counted as H₃O⁺ less H₂O. There is none if a species has another form among the waters.", "free_energies": "All methods share the terms for nuclear motion: a rigid rotor with B3LYP-D4's unscaled harmonic vibrations, from differences of its forces, with Grimme's free-rotor entropy for modes under about 100 cm⁻¹. Small imaginary wavenumbers, which waters' nearly free turns often give, count as real. The terms include the spin's multiplicity and the symmetry number, which for a complex and its clusters is that of its donors on the nearest ideal polyhedron, halved if it's chiral and its ligand isn't. A linear complex has the whole molecule's, if that is larger. Other forms, conformers and orbital degeneracy aren't counted. Solutes are at 1 mol/L, and water is the pure liquid.", "stand_ins": "So it searched again, with a closed-shell element standing in for the centre, for the outer waters of [WO(O₂)(OH)₂(H₂O)₂], and for the outer waters of [WO(O₂)₂(H₂O)₂]. DFT relaxed both results with the real element, and the second was taken if it was clearly lower or a new form.", "energies": "Final energies are single points by PySCF, in the def2-TZVPD basis with density fitting, in SMD's continuum of water at 25 °C, with SMD18's radii for Br and I and at least 2 Å for each metal. Elements past Kr have def2's scalar-relativistic core potentials, and there is no other relativity, no spin–orbit coupling and no counterpoise correction. The second continuum is C-PCM, with 1.2 times the van der Waals radii (1.32 Å for H, and at least 2.4 Å for metals) and no surface tensions. The values in a vacuum are on the same structures. There most ions with two or more negative charges don't bind their last electrons, which only the basis holds in. CCSD(T) is a composite estimate of its basis limit in a vacuum, with ωB97M-V's solvation energy added: Hartree–Fock in quadruple zeta, MP2's correlation extrapolated from triple and quadruple zeta (both by PySCF), and Psi4's DLPNO-CCSD(T) less its local MP2 in triple zeta, with its normal cut-offs, but for a tight one on pairs and looser ones on triples. The bases are jun-cc-pV(n+d)Z for H, B to F and Al to Cl, cc-pwCVnZ for the d block, and aug-cc-pwCVnZ less its highest diffuse shell for the heavier p block, with core potentials from Cu on. The d block's outer cores and the heavier p block's d shells are correlated, and other cores are frozen. On 14 small reactions of ours, the local approximation was 0.014 eV (0.6% of their mean size) from canonical CCSD(T) on average, and at most 0.04 eV (3%), and bound every complex a little too weakly. The local approximation can err more for a metal's oxo ions than for other species. On seven such reactions it was within 0.04 eV of canonical CCSD(T) for four, and off by 1.0, 2.2 and 2.3 powers of ten for the rest, the last being for HMnO₄'s pKa with no outer waters, which it puts at −2.0 against the canonical −4.3 (about 50% off).", "water": "With outer waters, a water molecule's chemical potential is the step from (H₂O)₁₂ to (H₂O)₁₃, by the means of about 16 searches of each. Without them, it's that of one molecule in the continuum, at 55.34 mol/L.", "properties": "Charges, spins and Wiberg's bond orders are of ωB97M-V's orbitals in SMD, in intrinsic atomic orbitals that are built on the free atoms' Hartree–Fock orbitals. The frontier levels are that calculation's too, where the lowest empty one is often a diffuse state, and the dipole is about the centre of mass.", "tests": "Of 464 species that were searched again with twice the starts, 13 came out over 14 kJ/mol lower with outer waters, which is 2.5 powers of ten in a constant, and 13 as much higher. The largest fall was 25 kJ/mol. Of 925 searches of outer waters on ions that had several, 1 ended over 25 kJ/mol above their middle one, or the lower of two. Such a stray is left out, but wouldn't be noticed in a complex with a ligand, which nearly always has only one. In 189 reactions with no outer waters, ωB97M-V/def2-QZVPPD was 2.9 kJ/mol from the main method on average (4.2% of their free energies' mean size). In 189 reactions with no outer waters, ωB97M-V by Psi4 was 0.9 kJ/mol from the main method on average (1.3% of their free energies' mean size).", "runs": "The runs below include those on rival forms, whose warnings needn't apply to the forms that are used."}, "results": [{"model": "with 12 outer waters", "equation": "[WO(O₂)(OH)₂(H₂O)₂] + H₂O₂ ⇌ [WO(O₂)₂(H₂O)₂] + 2 H₂O", "known_error": "We found too few measured constants of this sort to check it. As a rough guide, this is the check of our binding constants. Against 553 binding constants that were measured, or follow from measured constants, ωB97M-V's values with 12 outer waters were 2.5 powers of ten off on average (50% of their mean size), with a mean error of +1.8.", "scatter": "Independent searches of one solute's outer waters scatter by about 6 kJ/mol, which here is a standard deviation of about 1.5 in the value.", "log₁₀ K of exchange": {"ωB97M-V": 2.9, "PBE0-D3(BJ)": 5.2, "r²SCAN-D4": 4.3}}, {"model": "with no outer waters", "equation": "[WO(O₂)(OH)₂(H₂O)₂] + H₂O₂ ⇌ [WO(O₂)₂(H₂O)₂] + 2 H₂O", "known_error": "We found too few measured constants of this sort to check it. As a rough guide, this is the check of our binding constants. Against 553 binding constants that were measured, or follow from measured constants, ωB97M-V's values with no outer waters were 9.3 powers of ten off on average (185% of their mean size), with a mean error of +9.3.", "log₁₀ K of exchange": {"ωB97M-V": 2.4, "PBE0-D3(BJ)": 3.0, "r²SCAN-D4": 3.6, "LC-ωPBE-D3(BJ)": 2.4}, "in_another_continuum": {"ωB97M-V in C-PCM": 0.4}}], "free_energy's_parts_kJ_per_mol": {"ωB97M-V energy in a vacuum": 61.6, "ωB97M-V SMD solvation": -59.3, "B3LYP-D4 nuclear motion, with spin and symmetry": -16.1, "total with no outer waters": -13.9, "ωB97M-V change to the model with outer waters": -2.8, "total with 12 outer waters": -16.6}, "species": [{"species": "[WO(O₂)(OH)₂(H₂O)₂]", "spin": "singlet", "coordination_number": 7, "shape": "distorted pentagonal bipyramidal", "opposite_each_other": ["H₂O and O", "H₂O and O of O₂", "H₂O and O of O₂"], "bonds_to_the_centre": [{"donor": "O of O₂", "B3LYP-D4_lengths_Å": [1.948, 1.948], "ωB97M-V_bond_orders": [0.74, 0.74]}, {"donor": "O", "B3LYP-D4_lengths_Å": [1.716], "ωB97M-V_bond_orders": [1.78]}, {"donor": "OH", "B3LYP-D4_lengths_Å": [1.969, 1.97], "ωB97M-V_bond_orders": [0.7, 0.7]}, {"donor": "H₂O", "B3LYP-D4_lengths_Å": [2.214, 2.359], "ωB97M-V_bond_orders": [0.33, 0.2]}], "ωB97M-V_charges_e": {"W": 2.09, "O₂": -0.89, "H₂O, on average": 0.17, "O": -0.64, "OH, on average": -0.46}, "most_positive_proton": {"on": "O", "ωB97M-V_charge_e": 0.445, "B3LYP-D4_bond_length_Å": 0.974}, "ωB97M-V_levels_eV": {"highest filled": -9.914, "lowest empty": 0.534}, "ωB97M-V_dipole_D": 12.68, "ωB97M-V_SMD_solvation_energy_kJ_per_mol": -153.6, "CCSD_T1_diagnostic": 0.0204, "B3LYP-D4_zero_point_energy_kJ_per_mol": 223.1, "symmetry_number": 1, "searched": {"relaxations by the learned potential": 396, "constitutions ranked by DFT": 58, "forms that DFT began to relax": 9}, "other_forms": [{"form": "[WO(O₂)(OH)₂(H₂O)]", "spin": "singlet", "shape": "octahedral", "donors": {"O of O₂": 2, "H₂O": 1, "O": 1, "OH": 2}, "free_energy_above_it_with_no_outer_waters_kJ_per_mol": {"ωB97M-V": 4.5, "PBE0-D3(BJ)": -1.8, "r²SCAN-D4": 4.8, "LC-ωPBE-D3(BJ)": 1.6}}, {"form": "[WO(O₂)(OH)₂]", "spin": "singlet", "shape": "square pyramidal", "donors": {"O of O₂": 2, "O": 1, "OH": 2}, "free_energy_above_it_with_no_outer_waters_kJ_per_mol": {"ωB97M-V": 11.0, "PBE0-D3(BJ)": -0.8, "r²SCAN-D4": 12.5, "LC-ωPBE-D3(BJ)": 4.9}}], "its_clusters_with_outer_waters": [{"hydrogen_bonds_given_to_the_outer_waters": 5, "hydrogen_bonds_taken_from_them": 5, "ωB97M-V_charge_on_them_e": 0.19, "B3LYP-D4_bonds_to_the_centre_Å": {"O of O₂": [1.967, 1.971], "O": [1.739], "OH": [1.928, 2.0], "H₂O": [2.168, 2.217]}, "ωB97M-V_chemical_potential_less_that_with_no_outer_waters_kJ_per_mol": -5.1}]}, {"species": "H₂O₂", "spin": "singlet", "the_ligands'_movable_protons_are_on": {"O": 2}, "most_positive_proton": {"on": "O", "ωB97M-V_charge_e": 0.427, "B3LYP-D4_bond_length_Å": 0.975}, "ωB97M-V_most_negative_donor's_charge_e": -0.43, "ωB97M-V_levels_eV": {"highest filled": -11.226, "lowest empty": 1.436}, "ωB97M-V_dipole_D": 2.77, "ωB97M-V_SMD_solvation_energy_kJ_per_mol": -37.8, "CCSD_T1_diagnostic": 0.012, "B3LYP-D4_zero_point_energy_kJ_per_mol": 68.7, "symmetry_number": 2, "searched": {"relaxations by the learned potential": 88, "constitutions ranked by DFT": 1, "forms that DFT began to relax": 1}, "its_clusters_with_outer_waters": [{"hydrogen_bonds_given_to_the_outer_waters": 2, "hydrogen_bonds_taken_from_them": 3, "ωB97M-V_charge_on_them_e": 0.06, "ωB97M-V_chemical_potential_less_that_with_no_outer_waters_kJ_per_mol": 17.4}, {"hydrogen_bonds_given_to_the_outer_waters": 2, "hydrogen_bonds_taken_from_them": 3, "ωB97M-V_charge_on_them_e": 0.05, "ωB97M-V_chemical_potential_less_that_with_no_outer_waters_kJ_per_mol": 14.0}, {"hydrogen_bonds_given_to_the_outer_waters": 2, "hydrogen_bonds_taken_from_them": 3, "ωB97M-V_charge_on_them_e": 0.04, "ωB97M-V_chemical_potential_less_that_with_no_outer_waters_kJ_per_mol": 11.1}]}, {"species": "[WO(O₂)₂(H₂O)₂]", "spin": "singlet", "coordination_number": 7, "shape": "distorted pentagonal bipyramidal", "opposite_each_other": ["H₂O and O", "O of O₂ and O of O₂"], "bonds_to_the_centre": [{"donor": "O of O₂", "B3LYP-D4_lengths_Å": [1.935, 1.936, 1.964, 1.965], "ωB97M-V_bond_orders": [0.75, 0.75, 0.69, 0.68]}, {"donor": "O", "B3LYP-D4_lengths_Å": [1.712], "ωB97M-V_bond_orders": [1.79]}, {"donor": "H₂O", "B3LYP-D4_lengths_Å": [2.154, 2.333], "ωB97M-V_bond_orders": [0.35, 0.21]}], "ωB97M-V_charges_e": {"W": 2.06, "O₂, on average": -0.91, "H₂O, on average": 0.2, "O": -0.63}, "most_positive_proton": {"on": "O", "ωB97M-V_charge_e": 0.463, "B3LYP-D4_bond_length_Å": 0.975}, "ωB97M-V_levels_eV": {"highest filled": -9.865, "lowest empty": 0.447}, "ωB97M-V_dipole_D": 13.81, "ωB97M-V_SMD_solvation_energy_kJ_per_mol": -189.1, "CCSD_T1_diagnostic": 0.0219, "B3LYP-D4_zero_point_energy_kJ_per_mol": 170.1, "symmetry_number": 1, "searched": {"relaxations by the learned potential": 528, "constitutions ranked by DFT": 64, "forms that DFT began to relax": 10}, "other_forms": [{"form": "[WO(HO₂)(O₂)(OH)(H₂O)₂]", "spin": "singlet", "shape": "pentagonal bipyramidal", "donors": {"O of HO₂": 1, "O of O₂": 2, "OH": 1, "H₂O": 2, "O": 1}, "the_ligands'_movable_protons_are_on": {"O": 1}, "free_energy_above_it_with_no_outer_waters_kJ_per_mol": {"ωB97M-V": 25.7, "PBE0-D3(BJ)": 25.5, "r²SCAN-D4": 23.2, "LC-ωPBE-D3(BJ)": 26.5}}, {"form": "[WO(O₂)₂(H₂O)]", "spin": "singlet", "shape": "pentagonal pyramidal", "donors": {"O of O₂": 4, "O": 1, "H₂O": 1}, "free_energy_above_it_with_no_outer_waters_kJ_per_mol": {"ωB97M-V": 15.1, "PBE0-D3(BJ)": 7.6, "r²SCAN-D4": 15.9, "LC-ωPBE-D3(BJ)": 10.7}}], "B3LYP-D4_harmonic_wavenumbers_cm⁻¹": "106 151 154 177 186 197 218 233 245 273 293 302 357 392 480 542 562 576 606 644 756 900 916 978 1569 1585 3700 3744 3772 3823", "B3LYP-D4_atoms_Å": "W 0.000 0.000 0.000; O -1.109 1.153 1.139; O -0.463 0.055 1.878; O 0.334 -1.520 -1.200; O 0.554 -1.842 0.220; O -0.708 1.066 -1.733; O 1.476 0.865 -0.073; O -2.131 -0.906 -0.284; H -2.902 -0.334 -0.136; H -1.663 1.048 -1.930; H -2.311 -1.417 -1.090; H -0.408 1.988 -1.826", "its_clusters_with_outer_waters": [{"hydrogen_bonds_given_to_the_outer_waters": 4, "hydrogen_bonds_taken_from_them": 4, "ωB97M-V_charge_on_them_e": 0.23, "B3LYP-D4_bonds_to_the_centre_Å": {"O of O₂": [1.936, 1.941, 1.963, 1.974], "O": [1.727], "H₂O": [2.113, 2.278]}, "ωB97M-V_chemical_potential_less_that_with_no_outer_waters_kJ_per_mol": -11.8}], "the_first_cluster's_B3LYP-D4_atoms_Å": "W 0.000 0.000 0.000; O -1.272 0.966 1.161; O -0.628 -0.172 1.828; O 0.601 -1.334 -1.309; O 0.628 -1.830 0.078; O -0.611 1.249 -1.591; O 1.445 0.924 0.200; O -1.999 -0.931 -0.570; H -2.675 -0.261 -0.810; H -1.619 1.344 -1.687; H -2.000 -1.613 -1.308; H -0.224 2.198 -1.631; O 0.755 4.810 0.535; H 1.628 4.339 0.629; H 0.949 5.758 0.597; O -2.026 -2.775 -2.460; H -2.895 -2.856 -2.881; H -1.393 -2.574 -3.198; O -0.193 -2.233 -4.405; H -0.559 -2.242 -5.302; H 0.152 -1.317 -4.275; O -3.186 1.397 -1.531; H -3.371 2.221 -0.996; H -3.709 1.467 -2.344; O 3.049 0.659 -2.310; H 2.633 0.679 -1.428; H 2.293 0.503 -2.922; O 3.090 3.462 -2.311; H 3.182 2.488 -2.417; H 2.119 3.598 -2.302; O 4.445 -1.750 -2.258; H 5.326 -1.570 -2.617; H 3.979 -0.882 -2.298; O -3.545 3.591 -0.036; H -2.776 3.682 0.588; H -3.540 4.402 -0.567; O 0.770 0.300 -3.873; H 0.696 0.930 -4.606; H 0.173 0.642 -3.174; O -1.462 3.662 1.726; H -1.254 2.705 1.680; H -0.669 4.105 1.345; O 2.996 3.301 0.491; H 2.538 2.438 0.522; H 3.174 3.421 -0.472; O 0.292 3.641 -1.848; H 0.368 4.158 -1.003; H -0.313 4.141 -2.418"}], "run_times": ["a search by a learned potential (OrbMol-v2, with a cheap continuum), with single points by B3LYP-D4 in C-PCM water in PySCF, 4 runs (3 to 18 atoms): 18 to 181 s each on 8 vCPUs (AMD EPYC, Intel Xeon).", "relaxation of the likeliest forms by B3LYP-D4 in C-PCM water, in PySCF, 5 runs (9 to 15 atoms): 79 to 392 s each on 8 vCPUs (AMD EPYC, Intel Xeon).", "a search by a learned potential (OrbMol-v2, with a cheap continuum), with single points and forces by B3LYP-D4 in C-PCM water in PySCF, 4 runs (17 to 18 atoms): 316 to 557 s each on 8 vCPUs (AMD EPYC, Intel Xeon).", "relaxation of the likeliest forms by B3LYP-D4 in C-PCM water, in PySCF, 2 runs (3 to 4 atoms): 17 to 22 s each on 4 vCPUs (AMD EPYC).", "vibrations by B3LYP-D4 in C-PCM water, in PySCF, 6 runs (3 to 11 atoms): 5 to 351 s each on 4 vCPUs (AMD EPYC).", "def2-TZVPD single points in PySCF, in four functionals in SMD water, and in ωB97M-V also in C-PCM and a vacuum, 14 runs (3 to 15 atoms): 11 to 427 s each on 4 vCPUs (AMD EPYC).", "vibrations by B3LYP-D4 in C-PCM water, in PySCF, 3 runs (12 to 15 atoms): 143 to 216 s each on 16 vCPUs (AMD EPYC).", "a search of outer waters by a learned potential (OrbMol-v2, with a cheap continuum), 5 runs (40 to 50 atoms): 516 to 1,160 s each on 32 vCPUs (AMD EPYC, Intel Xeon).", "relaxation with outer waters by B3LYP-D4 in C-PCM water, in PySCF, 7 runs (40 to 50 atoms): 251 to 922 s each on 16 vCPUs (AMD EPYC).", "a search of outer waters by a learned potential (OrbMol-v2, with a cheap continuum), with a closed-shell stand-in for the centre, 2 runs (48 to 50 atoms): 1,190 to 1,918 s each on 32 vCPUs (AMD EPYC).", "vibrations with outer waters by B3LYP-D4 in C-PCM water, in PySCF, 7 runs (40 to 50 atoms): 796 to 1,740 s each on 32 vCPUs (AMD EPYC, Intel Xeon).", "def2-TZVPD single points in PySCF, in three functionals in SMD water, 2 runs (48 to 50 atoms): 1,199 to 1,332 s each on 16 vCPUs (AMD EPYC, Intel Xeon).", "def2-TZVPD single points in PySCF, in three functionals in SMD water, 3 runs (40 atoms): 822 to 1,223 s each on 8 vCPUs (AMD EPYC)."]}